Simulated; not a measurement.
{"property": "XPS core-level shifts at a defect", "host": "bulk 2H-MoS₂", "formula": "MoS2", "space_group": "P6_3/mmc", "defect": "Cl on a site of S next to a vacancy of Mo", "symbol": "Cl_S–v_Mo(-3)", "charge": -3, "series": ["Core-level shifts of Cl in bulk 2H-MoS₂", "Core-level shifts of the host's atoms around a guest on a site of S next to a vacancy of Mo in bulk 2H-MoS₂"], "method": "Every value is calculated by DFT, and not measured, in the plane-wave PAW program VASP 6.6.1. The cell has 120 sites, on the measured lattice (Physical Review B 65, 0921051, 2002), with one mean-value k-point, a cutoff of 320 eV and the PAW files Cl_GW, Mo_sv and S_GW. The start is the lowest state of this charge in an earlier search of many sites, shapes and spins, in r²SCAN and HSE06. Its relaxation is in the meta-GGA r²SCAN, as a closed shell. That state's bonds, charges and core levels are used to choose at most three atoms, within 5.5 Å of the defect. On that structure, r²SCAN, the screened hybrid HSE06 and the GGA PBEsol give each one's binding energy as the difference of two total energies (ΔSCF), without and with a whole core hole. Its electron leaves the cell, the valence electrons relax, and the atoms and the other core electrons are held. The hole has no spin, and there is no spin–orbit coupling. Such an energy holds a constant of the PAW file, so only its shift is given, from a reference in the same supercell. Our own code aligns each cell with the perfect one by its far atoms' core levels, and takes out the potential of a charged defect's images, as Kumagai and Oba's point charges (Phys. Rev. B 89, 195205) in the crystal's calculated static permittivity. Bader charges are from critic2, with the smooth valence density summed in the whole density's basins, so they can differ from all-electron ones. The warm-ups start from neutral atoms' density, which in a charged cell draws a harmless warning from VASP's mixer (BRMIX).", "definitions": "A positive shift is to a higher binding energy. It's that between two peaks of one sample, with one Fermi level, in the limit of few defects. A defect that moves the Fermi level also moves all the peaks together, which isn't counted. A charged defect's own potential is counted, with no screening by free carriers or by a nearby defect of the other sign. The initial-state part is from the Kohn–Sham core level in the ground state, and the screening part is the rest, which is negative where the electrons screen the hole better than at the reference. The final state is the one that an SCF with a closed shell reached, and there are no satellites, widths or intensities. Few atoms lie beside a dilute defect, so a shift doesn't show that its peak could be seen. A small v is a vacancy.", "lab_check": "This method missed its lab check, whose mark was a mean miss of 25%. On 36 shifts of a host's atom with one or two known bonds changed, r²SCAN's mean miss was 0.63 eV, or 56% of the measured shifts' mean size (59% in HSE06 and 52% in PBEsol). Of the 34 that were measured at 0.3 eV or more, it gave 33 the right sign and 1 almost no shift, but it gave the smaller shift of Si–H in silicon the wrong sign. All are lines of O, C, Si, Ge or As, so no metal's line was checked, and none was measured at a lone defect in a bulk crystal. They are of the same bond at a surface, at an interface or in a film, where its strain, screening and charge differ. Our shift was too large in 13 of the 14 where our defect was charged (mostly O–H), and too small in 15 of the 22 where it was neutral. On 6 shifts between two forms of a guest, mostly in heavily doped or implanted samples, r²SCAN's mean miss was 2.55 eV (89%), with every sign right. Most of that miss is from two shifts in SiO₂ between forms of opposite charge, which it made about 2.5 times too large.", "known_error": "In our tests in r²SCAN, a cell about twice as large moved 35 shifts at 16 charged defects by a mean 0.02 eV (1.5% of their mean size) and at most 0.08, and 12 shifts at 6 neutral ones by a mean 0.04 eV (6%) and at most 0.15, at a deep defect in silicon. A cutoff of 600 eV with harder PAW files for the light elements moved 20 shifts by a mean 0.01 eV (0.7%). Like atoms' core levels in the perfect cells differ by up to 0.04 eV, and mostly by under 0.01, so a shift of under 0.1 eV means little. Searching 61 defects again, with three times the random moves, found a lower state at 7 of their 183 stable charges (4%).", "notes": ["In our test on one pair of gas molecules, the frozen core of this PAW file for Mo made the Mo 3d shift 7% larger than all-electron ΔSCF's in PySCF.", "In our tests on a few gas molecules, the frozen core of this PAW file for S made S 2p shifts about 6% larger than all-electron ΔSCF's in PySCF."], "lines": [{"line": "Cl 2p", "atom": "Cl1", "which": "the defect's own Cl", "neighbours_in_r²SCAN": "2 Mo at 2.45 to 2.46 Å and 5 S at 3.08 to 3.17 Å", "Bader_charge_in_r²SCAN_e": -0.51, "against": "the line of Cl_S(+1) in the same crystal", "shift_eV": {"r²SCAN": -2.92, "HSE06": -3.05, "PBEsol": -2.81}, "agreement_between_methods": "The three methods agree on the sign. They span 0.24 eV, or 8% of their mean size.", "parts_in_r²SCAN_eV": {"initial_state": -2.98, "screening": 0.06}, "alignment_and_images_included_in_r²SCAN_eV": -1.16, "reference_sites_in_r²SCAN": [{"neighbours": "3 Mo at 2.47 Å and 1 S at 3.15 Å", "Bader_charge_e": -0.49}]}, {"line": "Mo 3d", "atom": "Mo5", "which": "the Mo whose bonds the defect changes most, or one of several such, which is on or near a site of its own, 2.5 Å from the nearest part of the defect", "neighbours_in_r²SCAN": "5 S at 2.34 to 2.40 Å and 1 Cl at 2.45 Å", "Bader_charge_in_r²SCAN_e": 1.3, "against": "the line of Mo in the perfect crystal", "shift_eV": {"r²SCAN": -1.25, "HSE06": -1.33, "PBEsol": -1.19}, "agreement_between_methods": "The three methods agree on the sign. They span 0.14 eV, or 11% of their mean size.", "parts_in_r²SCAN_eV": {"initial_state": -1.11, "screening": -0.14}, "alignment_and_images_included_in_r²SCAN_eV": -0.88, "reference_sites_in_r²SCAN": [{"neighbours": "6 S at 2.40 Å", "Bader_charge_e": 1.24}]}, {"line": "S 2p", "atom": "S7", "which": "the S whose bonds the defect changes most, or one of several such, which is on or near a site of its own, 2.5 Å from the nearest part of the defect", "neighbours_in_r²SCAN": "2 Mo at 2.35 to 2.36 Å", "Bader_charge_in_r²SCAN_e": -0.61, "against": "the line of S in the perfect crystal", "shift_eV": {"r²SCAN": -2.41, "HSE06": -2.52, "PBEsol": -2.3}, "agreement_between_methods": "The three methods agree on the sign. They span 0.22 eV, or 9% of their mean size.", "parts_in_r²SCAN_eV": {"initial_state": -2.15, "screening": -0.26}, "alignment_and_images_included_in_r²SCAN_eV": -0.89, "reference_sites_in_r²SCAN": [{"neighbours": "3 Mo at 2.40 Å", "Bader_charge_e": -0.62}]}], "structure_in_r²SCAN": {"shape": "One Cl lies on a 3-fold site of S, with 2 Mo at 2.45 to 2.46 Å and 5 S at 3.08 to 3.17 Å. A 6-fold site of Mo is empty, 2.51 Å from the Cl.", "largest_force_eV_per_Å": 0.03, "triplet_above_the_closed_shell_at_this_structure_and_k_point_eV": 0.24, "nearest_and_most_shifted_atoms": {"columns": "atom, x, y and z (Å from the defect's middle), Bader charge (e), and initial-state shift (eV; Cl 2p, Mo 3d and S 2p) from its own site in the perfect crystal, or for one of the defect's own atoms from its reference", "rows": ["Cl1 0.816 -0.469 -0.832 -0.51 -2.98", "S2 0.721 -0.415 2.244 -0.61 -2.03", "S3 -2.446 -0.487 -0.656 -0.60 -2.06", "S4 -0.791 2.379 -0.658 -0.61 -2.07", "Mo5 2.364 0.457 0.832 +1.30 -1.11", "Mo6 0.789 -2.277 0.831 +1.29 -1.10", "S7 -2.491 -0.507 2.400 -0.61 -2.15", "S8 -0.796 2.425 2.397 -0.60 -2.15", "S9 3.945 -0.453 -0.722 -0.65 -0.94", "S10 2.360 -3.207 -0.725 -0.65 -0.93", "S11 -0.833 -3.150 -0.706 -0.67 -1.08", "S12 2.336 2.305 -0.702 -0.68 -1.09", "Mo13 -4.003 0.390 0.846 +1.30 -1.18", "Mo14 -2.336 3.280 0.846 +1.31 -1.19", "Mo15 -2.462 -2.291 0.852 +1.27 -1.37", "Mo16 0.769 3.288 0.852 +1.27 -1.37"]}, "references": {"Cl_S(+1)": "One Cl lies on a 3-fold site of S, with 3 Mo at 2.47 Å and 1 S at 3.15 Å."}, "primitive_cell_Å": ["3.1690 0.0000 0.0000", "-1.5845 2.7444 0.0000", "0.0000 0.0000 12.3240"], "supercell_matrix": [[4, 0, 0], [0, -1, -1], [3, 5, 0]], "nearest_image_Å": 12.7}, "run_times": ["r²SCAN relaxation in VASP, with core levels and a triplet's single point, 2 runs (119 to 120 atoms): 693 to 706 s each on 16 vCPUs (AMD EPYC).", "r²SCAN relaxation of the perfect cell in VASP, with core levels (120 atoms): 196 s on 16 vCPUs (AMD EPYC).", "r²SCAN single point in VASP, and its Bader charges in critic2, 3 runs (119 to 120 atoms): 137 to 215 s each on 16 vCPUs (AMD EPYC).", "r²SCAN single points without a core hole and with each, in VASP, from a semilocal warm-up, 4 runs (119 to 120 atoms): 275 to 881 s each on 16 vCPUs (AMD EPYC, Intel Xeon).", "HSE06 single point without a core hole, in VASP, from a semilocal warm-up, 3 runs (119 to 120 atoms): 681 to 1,398 s each on 16 vCPUs (AMD EPYC).", "HSE06 single point with a core hole, in VASP, from a semilocal warm-up, 6 runs (119 to 120 atoms): 596 to 1,079 s each on 16 vCPUs (AMD EPYC, Intel Xeon).", "PBEsol single points without a core hole and with each, in VASP, from a semilocal warm-up, 4 runs (119 to 120 atoms): 154 to 432 s each on 16 vCPUs (AMD EPYC).", "PBEsol single point without a core hole, in VASP, from a semilocal warm-up (120 atoms): 152 s on 16 vCPUs (AMD EPYC)."]}